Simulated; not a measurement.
{"formula": "Pd5TlAs", "space_group": "P4/mmm", "property": "electron–phonon coupling and superconductivity", "method": {"name": "Harmonic phonons and their coupling to the electrons by linear response in PBEsol, with spin–orbit coupling, and then the isotropic Eliashberg equations, with an assumed μ* of 0.13, the conventional value (arXiv:cond-mat/9604124), which we take at the phonons' root mean square energy", "program": "dft", "known_error": "In our tests on 11 heavy superconductors it gave 0.4 to 3.4 times the measured transition temperatures, and typically 0.8 times."}, "notes": ["The mesh of phonons stands for a supercell 12 Å wide. The electrons' smearing of 0.4 eV, with which the phonons were calculated, can hide a weak charge-density wave. For the sums over the Fermi surface, the phonons and their coupling were interpolated onto a much denser mesh.", "A transition temperature of zero means that none was found down to 0.1 K.", "It's in PBEsol since we don't run r²SCAN's linear response with spin–orbit coupling."], "caution": "Some of these results are doubtful; see the notes after them.", "structure": {"cell": {"a": 4.03, "c": 7.114}, "sites": [["Pd", "1a", 0, 0, 0], ["Pd", "4i", 0, 0.5, 0.2928], ["Tl", "1c", 0.5, 0.5, 0], ["As", "1b", 0, 0, 0.5]], "relaxed_in": "r²SCAN", "starting_structure": "a calculated one from the Materials Project"}, "values": {"electron_phonon_coupling_lambda": 0.11, "lambda_by_the_element_that_moves": {"Pd": 0.08, "Tl": 0.02, "As": 0.01}, "three_lowest_branches_share_of_lambda_percent": 27, "most_strongly_coupled_share_of_the_zone_that_gives_half_of_lambda_percent": 39, "superconducting_temperature_K": 0.0, "superconducting_temperature_at_other_mu_star_K": {"0.10": 0, "0.16": 0}, "superconducting_temperature_anisotropic_K": 0.0, "sommerfeld_coefficient_with_phonon_enhancement_mJ_per_K2_per_mol_of_formula_units": 2.7, "states_of_both_spins_at_fermi_level_per_eV_per_atom": 0.15, "plasma_energy_eV": 3.1, "root_mean_square_fermi_speed_1e6_m_per_s": 0.64, "coupling_weighted_logarithmic_mean_phonon_energy_meV": 13, "coupling_weighted_root_mean_square_phonon_energy_meV": 15, "lambda_times_mean_square_phonon_energy_meV2": 25, "phonon_energy_below_which_half_of_lambda_lies_meV": 13, "highest_phonon_energy_meV": 32}, "ground_state": {"method": "r²SCAN", "program": "dft", "energy_above_hull_meV_per_atom": 0, "magnetic_order": "none"}, "notes_on_the_results": {"notes": ["The values aren't for the structure given, but for the one to which it relaxes again in PBEsol without spin–orbit coupling, where its volume is 2.4% smaller.", "With an eighth of the points on the mesh for the Fermi surface, λ comes out within 1%. The full mesh's density of states is within 3% of the converged one. The phonons' own mesh wasn't refined. At q = (0.5, 0, 0), q = (0.5, 0, 0.5), q = (0.5, 0.5, 0) and q = (0.5, 0.5, 0.5) in the reciprocal axes of the cell that is given, where a distortion would double the primitive cell, the phonons are merely interpolated, so an instability there could be missed."]}, "run_times": {"this_property": ["PBEsol single point, 2 runs (7 atoms): 5 s (72 k-points) and 9 s (720 k-points) on 4 vCPUs (Intel Xeon 6975P-C).", "PBEsol relaxation (7 atoms, 384 k-points, 5 steps): 21 s on 4 vCPUs (Intel Xeon Platinum 8124M).", "PBEsol+SOC DFPT electron–phonon coupling with its ground state, Boltzmann resistivity and Eliashberg equations (7 atoms, 486 k-points, 18-point q-mesh, 9,216-point fine k- and q-mesh): 21 min on 60 vCPUs (Intel Xeon).", "Together these used 21 vCPU-hours."]}}